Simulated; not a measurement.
{"formula": "BaScPt", "space_group": "P4/nmm", "property": "orbital make-up of the electronic states", "method": {"name": "r²SCAN+rVV10, with Löwdin's projections of the states", "program": "our DFT code", "known_error": "In our tests on 61 crystals, our DFT code and VASP agreed within 0.05 eV on a centre and 1 point on a share nine times in ten, but another choice of orbitals often changes a share by 10 to 60% of itself, and typically moves a centre by 0.1 eV, or by 0.3 for an early metal's d and 0.7 for a metal's p."}, "notes": ["Our DFT code projects the states on free atoms' orbitals, made orthogonal by Löwdin's method, and our own script averages over energy, so counts and shares are approximate.", "A shell's centre is the mean energy of the middle 80% of its filled states, over all its element's atoms, and its marks are the means around their 10% and 90% points. Its count includes its share of the bonds, so a formally empty shell has one too.", "Energies are from the Fermi level, and states are counted down to −12 eV, or −17 for Ba 5p and Sc 3d. A shell may have gaps between its marks, so its centre is a mean and needn't be a level. Weight in a distant band can pull a mark far out, and the centre too.", "Densities of states are of both spins, and are converged to about 5%, except beside narrow peaks and in dips. Those at the Fermi level are averaged over about 0.1 eV, so beside a steep edge they take in its tail.", "The rest of the states lies in shells that aren't named, such as most elements' outer s, or in no orbital, as between the atoms. Most metals' empty p shells aren't projected on, so their neighbours' counts and shares take in part of that weight.", "The empty d shell of Ba is projected on for the shares, and not for the counts.", "The d shells of Ba and Sc are wide enough to take in part of the neighbours' states, so their weight in the filled states and at the Fermi level can be too high.", "These states are calculated without spin–orbit coupling, which would split Ba 5p and Pt 5d."], "caution": "The crystal's structure or ground state is in some doubt; see the notes after the results.", "structure": {"origin_choice": 2, "cell": {"a": 4.468, "c": 9.211}, "sites": [["Ba", "2c", 0.25, 0.25, 0.3297], ["Sc", "2a", 0.75, 0.25, 0], ["Pt", "2c", 0.25, 0.25, 0.8351]], "relaxed_in": "r²SCAN+rVV10", "starting_structure": "a calculated one from the Alexandria database"}, "values": {"filled_shells": {"Ba 5p": {"electrons_per_atom": 6.0, "centre_eV": -14.37, "lower_mark_eV": -14.5, "upper_mark_eV": -14.2}, "Sc 3d": {"electrons_per_atom": 1.8, "centre_eV": -2.59, "lower_mark_eV": -4.2, "upper_mark_eV": -0.3}, "Pt 5d": {"electrons_per_atom": 9.1, "centre_eV": -3.78, "lower_mark_eV": -4.1, "upper_mark_eV": -3.4}}, "states_at_the_fermi_level_per_eV_per_atom": 0.7, "mean_states_per_eV_per_atom_in_ranges_from_the_fermi_level": {"−1.5 to 0 eV": 0.6, "−0.3 to 0 eV": 0.59, "0 to 0.3 eV": 1.49, "0 to 1.5 eV": 1.44}, "shares_at_the_fermi_level_percent": {"Sc 3d": 40, "Ba 5d": 39, "Pt 5d": 4, "the rest": 17}, "states_at_the_fermi_level_per_eV_per_atom_of_its_element": {"Ba 5d": 0.82, "Sc 3d": 0.85, "Pt 5d": 0.089}}, "ground_state": {"method": "r²SCAN+rVV10", "program": "our DFT code", "energy_above_hull_meV_per_atom": null, "magnetic_order": "antiferromagnetic"}, "notes_on_the_results": {"notes": ["Within 1.5 eV of the Fermi level the density of states, per eV and atom and averaged over about 0.1 eV, is highest (2.23) at +1.10 eV.", "The remaining notes are on the crystal's structure and ground state.", "The spin density's absolute value adds up to 0.34 μB per formula unit, and the moments within atomic spheres, without their signs, to 0.02. Before it's relaxed, this state lies 2.1 meV per atom below the one without spin, and 2.2 on a finer k-mesh. DFT often gives a metal weak moments that the real one lacks, so this one's may not be real.", "A further run with spin–orbit coupling ended with markedly other moments than the ground state's, which may or may not be the coupling's doing.", "The energy above the hull has no value, since the competing phases weren't searched for spins that no one atom holds, which could lower them too. The crystal's state without spin lies at least 56 meV per atom above the hull, by our list of measured and predicted phases in the same method, and perhaps much more."]}, "run_times": {"this_property": ["Our DFT code, r²SCAN+rVV10 single point with density of states, 2 runs (6 atoms, 256 k-points, 1,575-point k-mesh for the density of states, spin-polarised): 4.6 to 8.7 min each on 4 vCPUs (Intel Xeon).", "Our DFT code, r²SCAN+rVV10 single point with density of states, 2 runs (6 atoms, 256 k-points, 1,575-point k-mesh for the density of states, spin-polarised): 2.0 to 2.2 min each on 16 vCPUs (Intel Xeon).", "Together these used 2.0 vCPU-hours.", "Of these, the runs added for the analysis of the shells (methods run: r²SCAN+rVV10) used 51 vCPU-minutes.", "Of these, the runs added for the analysis of the Fermi level (methods run: r²SCAN+rVV10) used 70 vCPU-minutes.", "A calculation may also rest on runs that weren't added for it."]}}